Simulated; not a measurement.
{"formula": "V3Sb(PO4)6", "space_group": "P1", "property": "effective masses", "method": {"name": "r²SCAN without spin–orbit coupling or phonons, as the bare bands' conductivity masses, averaged over each edge's carriers at 300 K", "program": "The DFT code and BoltzTraP2 26.3.1", "known_error": "We have no test on magnets or on bands as narrow as its electrons' and holes', whose masses depend strongly on the functional, and whose real carriers often hop as small polarons."}, "notes": ["A carrier's mass is the harmonic mean over directions.", "The distance to the next band is the least at one k-point, among the states within 0.1 eV of the edge.", "A density-of-states mass is that of one band with both spins which would hold as many carriers.", "The moments are held in their order, which a real crystal may have lost at 300 K. Another order, even of nearly the same energy, can halve or double a heavy mass.", "Values are capped at 50 mₑ. A heavier mass is only rough, and the interpolation's noise can make it far too light.", "Coordinates of k are in the reciprocal axes of the conventional cell.", "The remaining notes are on the crystal's structure and ground state.", "r²SCAN can choose the wrong magnetic order, or give one to a crystal that really has none."], "caution": "Some of these results are doubtful; see the notes after them.", "values": {"electron_mass_mₑ": 27, "electron_masses_by_direction_mₑ": {"at 7° from [01−1]": 12, "at 11° from the normal to the bc plane": 42, "at 9° from [011]": "over 50"}, "electron_density_of_states_mass_mₑ": 9.2, "effective_density_of_conduction_states_at_300_K_per_cm3": 7e+20, "conduction_bottom_at": "zone-boundary point k = (0, 0, 0.5)", "distance_to_the_next_conduction_band_of_its_spin_eV": 0.07, "distance_to_the_conduction_bottom_of_the_other_spin_eV": 0.43, "hole_mass_mₑ": 15, "hole_masses_by_direction_mₑ": {"at 13° from [1−1−1]": 7.6, "at 22° from [11−1]": 16, "at 22° from [101]": "over 50"}, "hole_density_of_states_mass_mₑ": 9.4, "effective_density_of_valence_states_at_300_K_per_cm3": 7.3e+20, "valence_top_at": "near k = (−0.09, 0.25, 0.34)", "distance_to_the_next_valence_band_of_its_spin_eV": 0.04, "distance_to_the_valence_top_of_the_other_spin_eV": 1.58}, "structure": {"cell": {"a": 8.293, "b": 8.331, "c": 8.68, "alpha": 61.4, "beta": 61.88, "gamma": 60.16}, "sites": [["V", "1a", 0, 0, 0], ["V", "1a", 0.2125, 0.2191, 0.3569], ["V", "1a", 0.7179, 0.7203, 0.8423], ["Sb", "1a", 0.5028, 0.5036, 0.4879], ["P", "1a", 0.1033, 0.3961, 0.6682], ["P", "1a", 0.3275, 0.8939, 0.1666], ["P", "1a", 0.3888, 0.831, 0.675], ["P", "1a", 0.6132, 0.3213, 0.1738], ["P", "1a", 0.8273, 0.106, 0.6728], ["P", "1a", 0.8928, 0.6123, 0.1709], ["O", "1a", 0.0152, 0.113, 0.5113], ["O", "1a", 0.0485, 0.4105, 0.2015], ["O", "1a", 0.0569, 0.2273, 0.8406], ["O", "1a", 0.0954, 0.3901, 0.4998], ["O", "1a", 0.1274, 0.9612, 0.1433], ["O", "1a", 0.2297, 0.8538, 0.8558], ["O", "1a", 0.3095, 0.3756, 0.6457], ["O", "1a", 0.3289, 0.0401, 0.2206], ["O", "1a", 0.3414, 0.6933, 0.3234], ["O", "1a", 0.3693, 0.0223, 0.5193], ["O", "1a", 0.3731, 0.6747, 0.6386], ["O", "1a", 0.411, 0.322, 0.2164], ["O", "1a", 0.4846, 0.8721, 0.987], ["O", "1a", 0.5891, 0.7535, 0.6999], ["O", "1a", 0.6314, 0.326, 0.3414], ["O", "1a", 0.652, 0.4891, 0.0041], ["O", "1a", 0.6657, 0.3119, 0.6494], ["O", "1a", 0.7017, 0.6267, 0.3361], ["O", "1a", 0.7642, 0.959, 0.6827], ["O", "1a", 0.7669, 0.1268, 0.146], ["O", "1a", 0.8475, 0.6676, 0.9969], ["O", "1a", 0.862, 0.0502, 0.8526], ["O", "1a", 0.9575, 0.5906, 0.6974], ["O", "1a", 0.9579, 0.7656, 0.1499]], "relaxed_in": "r²SCAN", "starting_structure": "a calculated one from the Materials Project"}, "ground_state": {"method": "r²SCAN", "program": "dft", "energy_above_hull_meV_per_atom": 9, "magnetic_order": "ferromagnetic"}, "notes_on_the_results": {"notes": ["Electrons, whose edge lies at the zone-boundary point k = (0, 0, 0.5): 12.5 mₑ at 7° from [01−1], 41.6 at 11° from the normal to the bc plane and 130 at 9° from [011], with a harmonic mean of 26.9. Their density-of-states mass, that of one band with both spins which would hold as many carriers as all their valleys do, is 9.24 mₑ. At the edge's own wavevector, the next band of its spin lies 0.15 eV higher. Among the states within 0.1 eV of the edge, that vertical distance falls to about 0.07 eV. The other spin's edge lies about 0.43 eV higher.", "Holes, whose edge lies at a point near k = (−0.09, 0.25, 0.34): 7.60 mₑ at 13° from [1−1−1], 16.2 at 22° from [11−1] and 89 at 22° from [101], with a harmonic mean of 14.7. Their density-of-states mass, that of one band with both spins which would hold as many carriers as all their valleys do, is 9.45 mₑ. At the edge's own wavevector, the next band of its spin lies 0.18 eV lower. Among the states within 0.1 eV of the edge, that vertical distance falls to about 0.04 eV. The other spin's edge lies about 1.58 eV lower.", "HSE06 puts the valence top at zone-boundary point k = (0.5, 0.5, 0), so the holes' masses may differ from these.", "The gap of these bands, 0.30 eV, is well under HSE06's, 1.83, but HSE06 can overstate the gaps of such compounds, so either may be the nearer.", "The real crystal may be a metal, without these band edges.", "The remaining notes are on the crystal's structure and ground state.", "The crystal's relaxation began in space group R3 with 34 atoms in the primitive cell, and didn't keep that symmetry.", "Without a U, the gap in r²SCAN of a compound with moments on an open d shell can be several times too narrow."]}, "run_times": {"this_property": ["r²SCAN single point with band energies, 5 runs (34 atoms, 5×5×5 k-mesh, spin-polarised): from 3.0 min (bands at 63 k-points) to 5.0 min (bands at 303 k-points) on 16 vCPUs (AMD EPYC), summing to 21 min.", "BoltzTraP2, band interpolation and Boltzmann transport (34 atoms, 7 bands, 326 irreducible k-points): 4 s on 4 vCPUs (Intel Xeon).", "Together these used 5.7 vCPU-hours."]}}